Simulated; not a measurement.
{"formula": "Sb2TeSe2", "space_group": "R-3m", "property": "Seebeck coefficient against doping and temperature", "of": {"carriers": "holes"}, "method": {"name": "Boltzmann equation at a constant relaxation time, on r²SCAN's bands with spin–orbit coupling and without rVV10", "program": "The DFT code and BoltzTraP2 26.3.1", "known_error": "In our tests on 18 doped crystals with gaps under 1 eV in r²SCAN, it missed 76 measured coefficients by 24 μV/K in the median, and nine in ten by under 100. Our checks add no k-points between the lines that a note describes, so a value can occasionally be off by several times what they show, above all where many bands cross near an edge, as in a supercell."}, "notes": ["The undoped values hang on the gap, and the coefficient above all on the assumption that electrons and holes have the same relaxation time. At 300 K they hold only for a perfect crystal, since a real one's defects can outnumber so few carriers.", "Each mass is that of one parabolic band with as many holes and the same conductivity or Seebeck coefficient. Those are of the holes alone, and count the undoped crystal's own among them.", "The values without an axis are for grains of all orientations side by side.", "While one sign of carrier conducts, the coefficient depends on how the relaxation time changes with energy, and not on its length. The second set of values has scattering in proportion to the density of states, which in doped crystals missed measurements by more, nearly always falling short, and sometimes had the wrong sign.", "The highest power factor is sought among the dopings of 10¹⁷ to 10²¹ per cm³ that give the coefficient the carriers' own sign, and leave the Fermi level within 0.5 eV of the gap.", "Doping only moves the Fermi level in the static crystal's bands, which is crude at 10²¹ per cm³. Phonon drag and polarons are left out, and whether the crystal can be so doped or so heated isn't calculated.", "The remaining notes are on the crystal's structure and ground state.", "Without spin–orbit coupling, a narrow gap in r²SCAN+rVV10 of a compound of Sb, Te, Hg or Tl can be too wide as well as too narrow.", "With spin–orbit coupling a gap in r²SCAN+rVV10 is usually too narrow, so it needn't be nearer the real one than the gap without."], "caution": "Some of these results are doubtful; see the notes after them.", "structure": {"cell": {"a": 4.117, "c": 29.584}, "sites": [["Sb", "6c", 0, 0, 0.403], ["Te", "3a", 0, 0, 0], ["Se", "6c", 0, 0, 0.2131]], "relaxed_in": "r²SCAN+rVV10", "starting_structure": "a calculated one from the Materials Project"}, "values": {"net_doping_per_cm3": [1e+18, 1e+19, 1e+20, 1e+21], "seebeck_coefficient_microvolt_per_K": {"300 K": [454, 292, 171, 41], "600 K": [177, 414, 244, 86], "900 K": [-9, 162, 288, 128]}, "seebeck_coefficient_with_scattering_by_density_of_states_microvolt_per_K": {"300 K": [286, 114, 41, 13], "600 K": [-64, 234, 114, 35], "900 K": [-133, -41, 156, 58]}, "seebeck_coefficient_by_axis_microvolt_per_K": {"a": {"300 K": [443, 281, 166, 40], "600 K": [133, 405, 241, 85], "900 K": [-42, 130, 284, 127]}, "c": {"300 K": [506, 340, 188, 43], "600 K": [366, 441, 256, 88], "900 K": [137, 280, 300, 130]}}, "conductivity_over_relaxation_time_1e18_per_ohm_m_s": {"300 K": [0.092, 0.88, 8.4, 58], "600 K": [0.19, 0.76, 7.2, 54], "900 K": [1.3, 1.4, 6.2, 49]}, "conductivity_over_relaxation_time_by_axis_1e18_per_ohm_m_s": {"a": {"300 K": [0.11, 1.1, 9.6, 63], "600 K": [0.23, 0.87, 8.1, 59], "900 K": [1.6, 1.6, 6.9, 54]}, "c": {"300 K": [0.048, 0.5, 6.0, 46], "600 K": [0.11, 0.54, 5.4, 43], "900 K": [0.72, 0.89, 4.7, 39]}}, "undoped_seebeck_coefficient_microvolt_per_K": {"300 K": -179, "600 K": -57, "900 K": -29}, "undoped_seebeck_coefficient_with_scattering_by_density_of_states_microvolt_per_K": {"300 K": -308, "600 K": -199, "900 K": -141}, "undoped_seebeck_coefficient_by_axis_microvolt_per_K": {"a": {"300 K": -226, "600 K": -100, "900 K": -61}, "c": {"300 K": 200, "600 K": 166, "900 K": 116}}, "undoped_conductivity_over_relaxation_time_1e18_per_ohm_m_s": {"300 K": 0.0012, "600 K": 0.18, "900 K": 1.3}, "undoped_conductivity_over_relaxation_time_by_axis_1e18_per_ohm_m_s": {"a": {"300 K": 0.0016, "600 K": 0.23, "900 K": 1.6}, "c": {"300 K": 0.0004, "600 K": 0.086, "900 K": 0.71}}, "undoped_carriers_of_each_sign_per_cm3": {"300 K": 4800000000000000.0, "600 K": 9.8e+17, "900 K": 8.9e+18}, "fermi_level_below_the_valence_band_top_eV": {"300 K": [-0.04, 0.02, 0.11, 0.26], "600 K": [-0.17, -0.07, 0.06, 0.25], "900 K": [-0.2, -0.17, -0.01, 0.22]}, "conductivity_mass_in_electron_masses": {"300 K": [0.31, 0.32, 0.34, 0.49], "600 K": [0.38, 0.38, 0.39, 0.53], "900 K": [0.45, 0.45, 0.46, 0.58]}, "seebeck_mass_in_electron_masses": {"300 K": [0.74, 0.96, 1.6, 1.4], "600 K": [1.4, 1.4, 1.5, 1.5], "900 K": [null, 1.5, 1.6, 1.6]}, "highest_power_factor_over_relaxation_time_1e10_W_per_m_K2_s": {"300 K": 26, "600 K": 52, "900 K": 82}, "doping_at_that_power_factor_per_cm3": {"300 K": 2e+20, "600 K": 3e+20, "900 K": 6e+20}, "seebeck_coefficient_at_that_power_factor_microvolt_per_K": {"300 K": 143, "600 K": 163, "900 K": 157}, "gap_of_these_bands_eV": 0.35}, "ground_state": {"method": "r²SCAN+rVV10", "program": "dft", "energy_above_hull_meV_per_atom": 47, "magnetic_order": "none"}, "notes_on_the_results": {"notes": ["The undoped crystal's own electrons and holes change the coefficient by 10 μV/K or more up to 10¹⁹ per cm³ at 600 K and up to 10²⁰ at 900 K, and the second set's often at heavier doping and lower temperature too. Those values, of which some even have their sign reversed, hang on the gap, and on giving electrons and holes the same relaxation time. r²SCAN usually makes a gap too narrow. HSE06 gives these bands a gap of 0.50 eV.", "The bands have a gap of 0.35 eV, against a gap of 0.52 eV without spin–orbit coupling.", "Within 0.3 eV of their top, the valence bands have maxima at Γ (one valley) and at a point near k = (0.24, 0, 0.99) (6 valleys, 0.10 eV lower). Here k is in the reciprocal axes of the conventional cell. Valleys with a barrier of under 15 meV between them count as one. Where two bands cross, the interpolation can make the crossing look like a valley.", "The sums count the calculated bands' states within 1.2 eV of the band edges, with BoltzTraP2's limit on the Fermi function's argument (fd._FD_XMAX) set to 60. For the second set, our script finds the mean squared velocity at each energy in bins of 0.005 meV, on up to eight randomly shifted k-meshes.", "BoltzTraP2 interpolated the bands from 1,824 k-points that symmetry leaves distinct, and misses further points near the edges by about 1 meV. The crystal's lattice planes lie up to 9.9 Å apart, so each k-point near a band edge was put on a line of 16 across the zone, at right angles to those planes. As a check, the sums were repeated with lines of half as many, and with a Fourier series that is smoother from one line to the next, each time with other random shifts. That changes the given tables of Seebeck coefficients and conductivities by 1% or less, with a coefficient's size taken as at least 86 μV/K and at most 500. A Seebeck mass is also null where the coefficient is under 10 μV/K in size.", "The remaining notes are on the crystal's structure and ground state.", "Another structure of this formula, one from the Materials Project in space group R3m, lies 38 meV per atom below the crystal."]}, "run_times": {"this_property": ["r²SCAN single point, 2 runs (5 atoms): 4 s (100 k-points) and 5 s (338 k-points) on 4 vCPUs (AMD EPYC).", "r²SCAN single point with band energies, 3 runs (5 atoms, 200 k-points): from 6 s (bands at 24 k-points) to 10 s (bands at 104 k-points) on 4 vCPUs (AMD EPYC), summing to 23 s.", "r²SCAN+SOC single point with band energies, 3 runs (5 atoms, 144 k-points): from 10 s (bands at 42 k-points) to 19 s (bands at 149 k-points) on 16 vCPUs (AMD EPYC), summing to 46 s.", "r²SCAN+SOC single point with band energies, 8 runs (5 atoms, 144 k-points): from 17 s (bands at 12 k-points) to 2.5 min (bands at 216 k-points) on 4 vCPUs, summing to 14 min.", "BoltzTraP2, band interpolation and Boltzmann transport, 3 runs (5 atoms, 6 bands): from 58 s to 2.3 min (both of those: 1,824 irreducible k-points) on 4 vCPUs (AMD EPYC), summing to 4.6 min.", "BoltzTraP2, band interpolation and search for valleys (5 atoms, 6 bands, 317 irreducible k-points): 13 s on 4 vCPUs (AMD EPYC).", "Together these used 90 vCPU-minutes."]}}